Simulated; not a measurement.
{"formula": "K3YF6", "space_group": "P2_1/c", "property": "the electronic and static permittivities, Born charges and optical vibrations at Γ", "method": {"name": "the dielectric response, starting from the crystal as relaxed in r²SCAN", "program": "our DFT code", "run_in": "r²SCAN", "as_run": ["Our DFT code calculated the response to a field and the vibrations at Γ by perturbation theory in r²SCAN, for the relaxed crystal."], "by_quantity": ["birefringence: r²SCAN, of the electrons alone, at long wavelengths; in size", "refractive index: r²SCAN, of the electrons alone, at long wavelengths"], "in_general": "Perturbation theory gives the electronic permittivity and, except in most magnets, the Born charges. Where it can't take the ground state's functional, another stands in. Harmonic vibrations give the ions' part. Against measurements, r²SCAN's electronic permittivity was typically 5% off (HSE06's 2%), at worst 31% high or 66% low, and the top frequency 3%. Across 120 crystals, r²SCAN's static permittivity was typically 4% off below 20, and 21% above. Our DFT code gives the electrons' response and force constants. A repeat uses VASP. Our own scripts take slopes where runs give only forces or Berry phases, impose symmetry and sum rules, find the modes, and apply Gonze and Lee's formulas."}, "notes": ["Our DFT code calculated the response to a field and the vibrations at Γ by perturbation theory in r²SCAN, for the relaxed crystal."], "structure": {"cell": {"a": 6.291, "b": 6.57, "c": 10.805, "beta": 124.17}, "sites": [["K", "2a", 0, 0, 0], ["K", "4e", 0.2224, 0.0556, 0.7426], ["Y", "2d", 0.5, 0, 0.5], ["F", "4e", 0.1706, 0.1786, 0.4496], ["F", "4e", 0.2507, 0.7328, 0.4225], ["F", "4e", 0.3965, 0.0643, 0.2751]], "relaxed_in": "r²SCAN", "starting_structure": "a calculated one from the Materials Project"}, "values": {"electronic_permittivity": 1.95, "static_permittivity": 9.3, "refractive_index": 1.395, "birefringence": 0.008, "lowest_optical_vibration_at_Γ_in_cm⁻¹": 36, "highest_vibration_at_Γ_without_the_longitudinal_shift_in_cm⁻¹": 464, "highest_vibration_at_Γ_with_the_longitudinal_shift_in_cm⁻¹": 470}, "notes_on_the_results": {"notes": ["Electronic permittivity ε∞, with the ions held: 1.95 along b, and from 1.94 to 1.96 in the plane of a and c, with a mean of 1.95. Well below the gap and above the vibrations, the mean gives a refractive index of 1.395, and the birefringence is 0.008.", "Born charges in e, as means over directions: K1 +1.19, K2 +1.15, Y +3.35, F1 −1.14 (principal values −1.62, −0.91 and −0.89), F2 −1.14 (principal values −1.65, −0.91 and −0.86), F3 −1.14 (principal values −1.60, −0.98 and −0.84).", "Static permittivity, with the ions free and the cell held: 7.17 along b, and from 6.21 to 14.4 in the plane of a and c, with a mean of 9.27. Of the 7.32 that the ions add to the mean, 2.93 comes from the vibration at 46 cm⁻¹ (kinetic energy 58% F, 21% K and 20% Y). The lowest vibration that adds 0.1 or more is at 36 cm⁻¹ (53% F, 28% Y and 20% K), and adds 0.48. The polar vibrations' mean frequency, weighted by what each adds and taken over inverse squares, is 61 cm⁻¹.", "Optical vibrations at Γ, without the longitudinal shift, run from 36 to 464 cm⁻¹, and number 57. The lowest one's kinetic energy is 53% F, 28% Y and 20% K, and the highest one's 100% F. With the field that a long polar wave brings, the highest frequency in any direction is 470 cm⁻¹, and that vibration's kinetic energy is 70% F and 26% Y."]}, "run_times": {"this_calculation": ["Our DFT code, r²SCAN DFPT Γ-point phonons, permittivity and Born charges with their ground state (20 atoms, 24 k-points, further k-points of its own for the field's response): 59 s on 16 vCPUs (Intel Xeon)."]}}